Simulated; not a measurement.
{"material": "amorphous SiO₂/largely crystalline HfO₂ with an oxide layer of 75% Dy and 25% Ti", "family": "dipole layers between amorphous silica and largely crystalline hafnia", "design": {"dopant": "Dy", "codopant": "Ti", "share": 25}, "added_cations_1e14_per_cm2": {"Dy": 5.44, "Ti": 1.81}, "method": "Learned potentials made this structure. NEP89 quenched the two films, and PET-MAD relaxed them, and then, with every mass set to 25 u, melted the middle of the stack at 5000 K, held it at 3200 K for 4.5 ps, cooled it to 1400 K in 9 ps and then to 100 K, and relaxed it. r²SCAN in our DFT code at 500 eV (PAW, Γ point, dipole correction) then relaxed it for up to 12 steps, towards 0.12 eV/Å. Atoms tagged 0 stayed where the potentials put them, and those tagged 2 moved as one body. The undoped stacks' and crystalline oxides' values were calculated beforehand in our DFT code, with the same PAW files. A threshold shift is the vacuum step of a blank, which is the same stack with a layer of HfO₂, less this stack's. The learned potential is poor for open 4f shells, so it melted Y in place of Dy, and only the DFT relaxation tells the two apart. There Dy is trivalent, with its 4f electrons held in the core, so their levels are left out of the gap.", "check_against_measurements": "This method missed its check: for six elements, differences between mean shifts were 0.32 V off, where 0.25 was allowed and predicting no change gives 0.44. That supports a large change's direction, and not its size. The other quantities are unchecked. Measured with Dy alone, in other stacks: about −0.25 V from a 1 nm cap, of which an unknown share reached the interface (Van Elshocht et al., Journal of Vacuum Science and Technology B 27, 209, 2009). Measured with Ti alone, in other stacks: about +0.25 V for 1 nm of its oxide (Maeng et al., Applied Physics Letters 96, 082905, 2010).", "limits": "There is no silicon channel, gate metal or fixed charge, and the layer was put at the interface by hand. The potentials have no explicit long-range electrostatics. PET-MAD's energies favour large dipoles more than r²SCAN's do, so it probably exaggerates differences between layers. The slab's free faces can set its gap. The melt's height is fixed by an assumed volume for each oxide, which the added thickness mostly repeats.", "note": "This is one small glass. Its step scatters from glass to glass by 0.6 to 1.2 V, depending on the layer, so only the mean of many is a prediction. A state's shares are as our DFT code divides it among the atoms, and another division would give other shares.", "caution": "Some of these results are doubtful; see the notes after them.", "zero_of_the_shifts": "The blank only adds HfO₂ to HfO₂, which should shift nothing, yet its vacuum step lies 0.26 ± 0.05 V from that of the stack with no layer, for an unknown cause. So the zero of these shifts is unsure by about that much, and those from the blank were mostly more negative than the measured ones. This layer's mean shift is negative from the blank and positive from the stack with no layer, so the calculation doesn't show which way it moves a threshold.", "threshold_shift_of_all_cells_V": {"mean": -0.188, "standard_error": 0.069, "cells": 127, "mean_from_the_stack_with_no_layer": 0.077}, "r2SCAN": {"vacuum_step_hafnia_less_silica_eV": -1.217, "slab_gap_eV": 3.522, "highest_filled_state_shares": {"O": 0.94, "Si": 0.0, "Hf": 0.03, "Dy": 0.03, "Ti": 0.0}, "lowest_empty_state_shares": {"O": 0.26, "Si": 0.01, "Hf": 0.02, "Dy": 0.02, "Ti": 0.7}, "threshold_shift_V": -0.711, "largest_force_left_eV_per_angstrom": 0.097, "dopants": {"Dy": {"effective_coordination_number": 4.78, "oxygen_bond_angstrom": 2.232, "share_of_its_oxygens_on_Si": 0.5, "share_of_its_oxygens_on_Hf": 0.41}, "Ti": {"effective_coordination_number": 4.01, "oxygen_bond_angstrom": 1.844, "share_of_its_oxygens_on_Si": 0.25, "share_of_its_oxygens_on_Hf": 0.38}}, "Si_O_Si_bridges": 40, "oxygens_on_one_Si": 16, "O_O_bonds": 0}, "structure_from_the_learned_potentials": {"cell_angstrom": [10.5, 10.5, 29.0], "elements": "O O O O Si O O Si Si Si O O Si O O O O Si Si O O O O O Si Si O Si O O O O O Si Si Si O Si Si Si Si O O O O O O Si O O O O O O O O O O Si Si Si O O Si O O Si O O O Si O O O O O Hf O O Hf O O O O Hf O O O O O O O Hf O Hf O Hf O O Hf O O Hf Hf Hf Hf O Hf Hf O O Hf O O Hf O O O O O O Hf Hf O Hf O O O O O Hf Hf Hf O O Hf O Hf O O Hf O O O O Dy O O Dy O O O Dy O O Ti Dy O O O Dy O Ti O Dy", "tags": "101101000001100010010001011001010111111110001101100101011110111010010001211112222122122111112211122211121112211212122121211121121212222212211222111111111111111111111", "positions_angstrom": [[2.481, 6.626, 10.286], [8.428, 9.501, 7.349], [1.307, 2.602, 9.475], [9.209, 4.865, 12.705], [6.46, 1.243, 5.873], [7.165, 6.537, 12.271], [7.334, 5.438, 5.59], [0.918, 10.482, 6.387], [5.293, 10.36, 8.117], [8.407, 6.592, 6.048], [3.147, 2.494, 5.956], [6.766, 4.711, 13.964], [5.03, 9.374, 11.034], [2.041, 4.934, 5.926], [6.105, 4.55, 7.839], [6.341, 0.931, 7.465], [5.207, 10.351, 9.741], [0.314, 2.493, 8.2], [7.405, 8.448, 8.045], [1.883, 10.052, 9.933], [0.814, 1.424, 7.109], [8.409, 8.034, 5.218], [5.873, 8.886, 7.656], [4.727, 5.347, 9.902], [0.693, 5.272, 6.794], [3.882, 9.641, 16.411], [5.776, 1.888, 12.271], [3.574, 0.929, 6.001], [9.287, 2.164, 8.593], [5.322, 2.84, 9.758], [3.861, 0.274, 7.477], [3.72, 9.874, 11.865], [2.281, 0.068, 5.489], [0.561, 9.499, 9.171], [9.953, 5.664, 17.239], [0.226, 5.151, 12.21], [4.153, 6.033, 12.342], [1.02, 6.58, 9.615], [9.058, 1.323, 9.972], [7.566, 4.988, 12.569], [2.238, 10.351, 11.494], [7.872, 6.982, 7.54], [10.147, 10.115, 5.438], [5.003, 0.852, 5.203], [6.215, 9.309, 12.164], [0.232, 8.009, 9.704], [0.218, 3.897, 7.458], [6.401, 2.554, 10.966], [2.116, 1.46, 11.71], [9.927, 5.966, 6.023], [1.153, 6.205, 8.021], [4.748, 7.88, 10.507], [7.592, 0.254, 5.212], [1.133, 9.627, 12.408], [3.555, 4.084, 7.966], [7.523, 1.473, 10.385], [8.754, 10.404, 12.479], [7.145, 3.956, 11.373], [1.013, 2.431, 11.059], [6.264, 4.364, 6.208], [4.025, 6.47, 10.791], [9.763, 10.368, 9.669], [0.087, 5.726, 10.663], [4.898, 4.13, 8.88], [9.972, 1.966, 11.173], [6.743, 2.852, 5.758], [3.355, 4.049, 6.341], [1.165, 3.772, 11.947], [0.94, 9.397, 7.591], [4.732, 4.597, 5.652], [8.635, 9.6, 5.74], [7.563, 8.492, 9.626], [4.542, 9.523, 21.982], [3.133, 9.061, 17.773], [9.999, 6.405, 15.801], [3.06, 4.366, 20.058], [6.416, 2.234, 19.868], [7.311, 0.777, 23.742], [2.013, 9.521, 21.776], [0.771, 2.523, 23.364], [7.31, 7.779, 23.753], [4.22, 2.605, 18.543], [7.31, 4.272, 23.748], [4.867, 4.277, 23.79], [7.534, 0.605, 16.756], [4.867, 7.771, 23.793], [4.546, 2.525, 21.977], [9.258, 4.191, 17.207], [5.684, 0.426, 19.785], [5.891, 4.297, 19.925], [1.97, 1.832, 17.547], [8.387, 1.27, 20.057], [6.016, 2.524, 23.37], [9.789, 9.523, 21.985], [2.377, 2.474, 19.521], [2.691, 0.103, 15.82], [0.704, 0.348, 16.721], [4.869, 0.776, 23.793], [7.262, 6.032, 21.793], [6.014, 9.523, 23.374], [9.018, 6.628, 18.201], [3.257, 7.709, 20.189], [6.678, 9.199, 19.815], [0.765, 6.024, 23.366], [9.257, 2.728, 18.829], [9.684, 8.606, 18.669], [0.111, 0.489, 14.813], [3.428, 7.773, 22.262], [6.01, 6.024, 23.374], [0.538, 3.102, 19.411], [7.91, 9.782, 15.297], [8.675, 7.775, 22.275], [5.098, 0.262, 16.575], [7.26, 9.525, 21.789], [4.801, 4.587, 18.251], [4.545, 6.026, 21.974], [10.123, 4.277, 23.795], [7.822, 9.542, 18.195], [2.064, 7.777, 23.74], [5.951, 7.437, 19.543], [9.791, 6.027, 21.981], [2.108, 6.151, 19.582], [2.247, 9.38, 19.604], [2.988, 0.675, 20.165], [3.431, 4.275, 22.258], [0.989, 5.714, 17.812], [0.567, 10.19, 18.776], [2.017, 2.526, 21.776], [9.439, 1.283, 17.218], [2.064, 4.27, 23.733], [3.715, 2.031, 16.437], [3.432, 0.774, 22.259], [8.678, 4.276, 22.273], [10.124, 0.775, 23.793], [9.793, 2.527, 21.981], [0.769, 9.521, 23.366], [8.424, 7.927, 20.202], [8.681, 0.775, 22.27], [2.064, 0.772, 23.73], [0.808, 7.775, 19.576], [7.346, 5.949, 19.526], [2.014, 6.03, 21.78], [10.122, 7.772, 23.797], [7.266, 2.529, 21.787], [5.038, 3.643, 16.45], [7.17, 3.977, 16.035], [8.518, 4.245, 20.057], [1.192, 5.797, 13.299], [2.502, 6.863, 16.234], [9.522, 8.191, 13.685], [7.193, 1.886, 15.255], [3.726, 5.765, 15.003], [5.478, 6.802, 14.1], [3.466, 6.085, 18.027], [7.306, 7.124, 15.317], [8.84, 7.935, 15.384], [6.94, 0.569, 13.5], [6.584, 5.386, 17.724], [2.945, 2.83, 14.882], [7.169, 2.397, 18.003], [2.935, 4.441, 13.497], [10.213, 8.906, 16.705], [10.188, 9.927, 13.467], [4.174, 8.338, 15.502], [8.181, 8.316, 11.565]]}, "structure_after_r2SCAN": {"cell_angstrom": [10.5, 10.5, 29.0], "elements": "O O O O Si O O Si Si Si O O Si O O O O Si Si O O O O O Si Si O Si O O O O O Si Si Si O Si Si Si Si O O O O O O Si O O O O O O O O O O Si Si Si O O Si O O Si O O O Si O O O O O Hf O O Hf O O O O Hf O O O O O O O Hf O Hf O Hf O O Hf O O Hf Hf Hf Hf O Hf Hf O O Hf O O Hf O O O O O O Hf Hf O Hf O O O O O Hf Hf Hf O O Hf O Hf O O Hf O O O O Dy O O Dy O O O Dy O O Ti Dy O O O Dy O Ti O Dy", "tags": "101101000001100010010001011001010111111110001101100101011110111010010001211112222122122111112211122211121112211212122121211121121212222212211222111111111111111111111", "positions_angstrom": [[2.509, 6.698, 10.206], [8.428, 9.501, 7.349], [1.306, 2.572, 9.475], [9.278, 4.779, 12.696], [6.46, 1.243, 5.873], [7.171, 6.398, 12.172], [7.334, 5.438, 5.59], [0.918, 10.482, 6.387], [5.293, 10.36, 8.117], [8.407, 6.592, 6.048], [3.147, 2.494, 5.956], [6.794, 4.54, 13.824], [5.035, 9.338, 10.993], [2.041, 4.934, 5.926], [6.105, 4.55, 7.839], [6.341, 0.931, 7.465], [5.205, 10.358, 9.736], [0.314, 2.493, 8.2], [7.405, 8.448, 8.045], [1.896, 9.978, 9.938], [0.814, 1.424, 7.109], [8.409, 8.034, 5.218], [5.873, 8.886, 7.656], [4.729, 5.317, 9.911], [0.693, 5.272, 6.794], [3.718, 9.291, 16.032], [5.736, 1.938, 12.206], [3.574, 0.929, 6.001], [9.287, 2.164, 8.593], [5.324, 2.812, 9.708], [3.861, 0.274, 7.477], [3.738, 9.828, 11.848], [2.281, 0.068, 5.489], [0.567, 9.474, 9.164], [9.842, 5.317, 16.919], [0.318, 5.095, 12.296], [4.101, 6.002, 12.27], [1.025, 6.588, 9.62], [9.058, 1.287, 9.95], [7.639, 4.882, 12.478], [2.233, 10.265, 11.507], [7.872, 6.982, 7.54], [10.147, 10.115, 5.438], [5.003, 0.852, 5.203], [6.243, 9.239, 12.086], [0.182, 7.986, 9.679], [0.218, 3.897, 7.458], [6.413, 2.527, 10.892], [2.082, 1.382, 11.703], [9.927, 5.966, 6.023], [1.153, 6.205, 8.021], [4.781, 7.857, 10.433], [7.592, 0.254, 5.212], [1.153, 9.502, 12.409], [3.555, 4.084, 7.966], [7.516, 1.381, 10.397], [8.851, 10.242, 12.256], [7.266, 3.875, 11.244], [0.992, 2.365, 11.05], [6.264, 4.364, 6.208], [4.021, 6.479, 10.742], [9.792, 10.372, 9.614], [0.191, 5.763, 10.779], [4.898, 4.13, 8.88], [9.942, 1.953, 11.164], [6.743, 2.852, 5.758], [3.355, 4.049, 6.341], [1.202, 3.715, 11.909], [0.94, 9.397, 7.591], [4.732, 4.597, 5.652], [8.635, 9.6, 5.74], [7.559, 8.517, 9.608], [4.443, 9.203, 21.633], [2.872, 8.849, 17.391], [9.813, 6.027, 15.467], [3.024, 4.075, 19.704], [6.304, 1.934, 19.514], [7.212, 0.457, 23.392], [1.914, 9.201, 21.426], [0.672, 2.203, 23.015], [7.212, 7.459, 23.404], [4.236, 2.281, 18.288], [7.211, 3.952, 23.399], [4.768, 3.957, 23.441], [7.685, 0.312, 16.468], [4.768, 7.451, 23.444], [4.447, 2.205, 21.628], [9.178, 3.838, 16.935], [5.61, 0.11, 19.462], [5.832, 4.022, 19.568], [2.007, 1.474, 17.254], [8.316, 0.915, 19.746], [5.917, 2.204, 23.021], [9.69, 9.203, 21.636], [2.353, 2.163, 19.205], [2.606, -0.209, 15.376], [0.777, 0.0, 16.465], [4.77, 0.456, 23.444], [7.163, 5.712, 21.443], [5.915, 9.203, 23.024], [8.938, 6.289, 17.89], [3.165, 7.387, 19.821], [6.62, 8.906, 19.452], [0.666, 5.704, 23.017], [9.227, 2.399, 18.585], [9.63, 8.266, 18.352], [0.112, 0.439, 14.64], [3.329, 7.454, 21.912], [5.911, 5.704, 23.024], [0.536, 2.845, 19.041], [8.196, 9.644, 14.896], [8.576, 7.455, 21.926], [4.976, -0.149, 16.219], [7.161, 9.205, 21.439], [4.708, 4.314, 17.911], [4.446, 5.706, 21.624], [10.024, 3.957, 23.446], [7.77, 9.212, 17.815], [1.965, 7.457, 23.39], [5.878, 7.148, 19.22], [9.692, 5.707, 21.631], [2.027, 5.827, 19.192], [2.134, 9.056, 19.292], [2.906, 0.346, 19.828], [3.332, 3.955, 21.909], [0.889, 5.397, 17.42], [0.436, 9.875, 18.52], [1.918, 2.206, 21.426], [9.489, 0.987, 16.978], [1.965, 3.951, 23.384], [3.759, 1.653, 16.157], [3.334, 0.454, 21.91], [8.58, 3.956, 21.924], [10.025, 0.455, 23.444], [9.694, 2.207, 21.632], [0.67, 9.201, 23.016], [8.349, 7.632, 19.855], [8.582, 0.455, 21.921], [1.965, 0.452, 23.38], [0.718, 7.428, 19.249], [7.256, 5.646, 19.196], [1.916, 5.71, 21.431], [10.023, 7.452, 23.448], [7.167, 2.21, 21.438], [5.023, 3.274, 16.196], [7.138, 3.648, 15.817], [8.452, 3.934, 19.735], [1.332, 5.57, 13.462], [2.295, 6.389, 15.712], [9.594, 7.923, 13.419], [7.139, 1.602, 15.035], [3.827, 5.314, 14.824], [5.439, 6.559, 14.0], [3.332, 5.764, 17.619], [7.228, 7.127, 15.126], [8.867, 7.674, 15.104], [7.036, 0.506, 13.192], [6.478, 5.129, 17.382], [2.994, 2.475, 14.612], [7.17, 2.06, 17.701], [3.12, 4.061, 13.267], [10.241, 8.55, 16.379], [10.137, 9.757, 13.415], [3.962, 7.942, 15.184], [8.206, 8.161, 11.503]]}, "notes_on_the_results": {"known_limit": "Where our DFT code holds a lanthanide's 4f shell in the core, it uses pslibrary's PAW files with an added f projector. That projector was set by agreement with VASP, so a repeat in VASP isn't wholly independent. "}, "run_times": ["melt and quench of 2 cells with the learned potential PET-MAD, 64 runs (165 atoms): 1,990 to 5,839 s each on 4 vCPUs (AMD EPYC, Intel Xeon).", "r²SCAN relaxation in our DFT code, 128 runs (165 atoms): 114 to 1,464 s each on 16 vCPUs (AMD EPYC, Intel Xeon).", "HSE06 single point in our DFT code, 4 runs (165 atoms): 517 to 882 s each on 16 vCPUs (AMD EPYC)."]}